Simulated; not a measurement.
{"formula": "CsNbV2O8", "space_group": "P2_1/m", "property": "elastic stiffness", "method": {"name": "r²SCAN, from the stresses under small strains with the atoms relaxed, at 0 K", "program": "dft", "known_error": "In our tests of r²SCAN on semiconductors and insulators without moments, the bulk modulus was typically 6% from the measured one (167 crystals), and the shear modulus 4%, mostly too high (57)."}, "notes": ["The remaining notes are on the crystal's structure and ground state.", "In a chromate or an alkali metal's vanadate, the gap in r²SCAN can be too wide, as four were by 15 to 23% in our tests."], "caution": "Some of these results are doubtful; see the notes after them.", "structure": {"cell": {"a": 9.089, "b": 5.639, "c": 16.676, "beta": 105.87}, "sites": [["Cs", "2e", 0.0836, 0.25, 0.1193], ["Cs", "2e", 0.8979, 0.25, 0.3906], ["Nb", "2e", 0.4229, 0.25, 0.3466], ["Nb", "2e", 0.5599, 0.25, 0.1512], ["V", "2e", 0.1868, 0.25, 0.7932], ["V", "2e", 0.3476, 0.25, 0.5549], ["V", "2e", 0.6682, 0.25, 0.9601], ["V", "2e", 0.8213, 0.25, 0.6602], ["O", "2e", 0.0245, 0.25, 0.7047], ["O", "2e", 0.1312, 0.25, 0.8766], ["O", "2e", 0.1656, 0.25, 0.5462], ["O", "2e", 0.3784, 0.25, 0.4583], ["O", "2e", 0.4582, 0.25, 0.2383], ["O", "2e", 0.6786, 0.25, 0.0643], ["O", "2e", 0.7918, 0.25, 0.561], ["O", "2e", 0.8409, 0.25, 0.9503], ["O", "4f", 0.2554, 0.0056, 0.3096], ["O", "4f", 0.2908, 0.5055, 0.789], ["O", "4f", 0.4261, 0.0041, 0.0886], ["O", "4f", 0.4268, 0.5017, 0.6128]], "relaxed_in": "r²SCAN", "starting_structure": "a calculated one from the Materials Project"}, "values": {"bulk_modulus_GPa": null, "shear_modulus_GPa": null, "young_modulus_GPa": null, "poisson_ratio": null, "elastically_stable": null, "elastic_constants_GPa": null, "density_g_per_cm3": 3.68}, "ground_state": {"method": "r²SCAN", "program": "dft", "energy_above_hull_meV_per_atom": 0, "magnetic_order": "none"}, "notes_on_the_results": {"notes": ["A strain of about 1% moves atoms by up to 0.21 Å, too far for the stresses to be taken as linear in it, so there are no reliable elastic constants. The crystal is very soft along that motion, or unstable. Atoms of the site O11, counting that element's sites in the structure's order, move furthest, one of them roughly along [120], under the strain ε₂ = −1%, ε₄ = +1.5% (x along a and y in the plane of a and b).", "A linear fit to the stresses all the same gives, in GPa, C₁₁ = 50.0, C₁₂ = 28.9, C₁₃ = 23.2, C₂₂ = 118, C₂₃ = 29.0, C₃₃ = 57.1, C₄₄ = 12.0, C₅₅ = 20.7, C₆₆ = 17.8, C₁₅ = 3.8, C₂₅ = 0.4, C₃₅ = −1.6, C₄₆ = −1.4 (atoms relaxed under strains of about 1%, x along a and y in the plane of a and b). Hill's mean of those gives a bulk modulus of 40.1 GPa and a shear modulus of 18.4 GPa. These numbers may be far off, and don't count as results."]}, "run_times": {"this_property": ["r²SCAN relaxation in a fixed cell for the elastic constants, 8 runs (48 atoms, 32 k-points): from 64 s to 2.3 min (both of those: 9 steps) on 16 vCPUs (Intel Xeon), summing to 13 min."]}}